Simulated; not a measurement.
{"formula": "Ni3Ga2Al", "space_group": "P4/mmm", "property": "relaxed structure and formation energy", "method": {"name": "r²SCAN", "program": "dft", "known_error": "On alloys and other crystals with few anions or none in our tests, it missed measured formation enthalpies by 0.05 eV per atom and volumes by 1.5% on average. Its competing phases and elements may have used any of our builds. Put on one zero, their energies agreed within 0.13 meV per atom in nine of ten, but about one magnetic run in fifty ended in another state."}, "notes": ["A learned potential took the relaxation's first steps, and DFT finished it. No distortion of lower symmetry was looked for, except any that an order of spins or orbitals brings, so the crystal may be unstable against one.", "The hull is built from a list of measured and predicted phases of these elements, in the same method. Most of those were relaxed by a learned potential and then loosely by DFT, which in a few left the potential's cell as it was.", "In our tests the cohesive energies of 22 transition metals missed by 0.4 eV per atom on average, and a compound carries its elements' errors in proportion.", "The states at the Fermi level are averaged over about 0.1 eV.", "A label such as Ni1 counts that element's sites, in the structure's order.", "The formation energy is relative to ferromagnetic fcc Ni, α-Ga and fcc Al."], "values": {"formation_energy_eV_per_atom": -0.469, "energy_above_hull_meV_per_atom": 24, "cohesive_energy_eV_per_atom": 4.34, "band_gap_eV": 0.0, "states_at_fermi_level_per_eV_per_atom": 0.41, "unenhanced_sommerfeld_coefficient_mJ_per_K2_per_mol_of_atoms": 0.97, "density_g_per_cm3": 8.0, "volume_Å3_per_atom": 11.85, "magnetic_order": "none", "dimensions_of_bonding": 3, "is_polar": false, "nearest_neighbours_Å": {"Ni–Al": 2.48, "Ni–Ga": 2.49}, "neighbours": {"Ni1": "8 Ga at 2.49 Å and 6 Ni (2 at 2.86 and 4 at 2.88 Å)", "Ni2": "4 Al at 2.48 Å, 4 Ga at 2.49 Å and 6 Ni (1 at 2.84, 1 at 2.86 and 4 at 2.88 Å)", "Ga": "8 Ni at 2.49 Å, 1 Al at 2.84 Å and 5 Ga at 2.88 Å", "Al": "8 Ni at 2.48 Å, 2 Ga at 2.84 Å and 4 Al at 2.88 Å"}, "lowest_mixture_of_other_formulas": [{"formula": "NiGa", "space_group": "P6/mmm", "share_of_atoms": 0.667, "formation_energy_eV_per_atom": -0.402, "structure_is_by_analogy": true}, {"formula": "NiAl", "space_group": "Pm-3m", "share_of_atoms": 0.333, "formation_energy_eV_per_atom": -0.676, "structure_is_from": "the Materials Project"}], "energy_above_that_mixture_meV_per_atom": 24}, "structure": {"cell": {"a": 2.882, "c": 8.564}, "sites": [["Ni", "1a", 0, 0, 0], ["Ni", "2g", 0, 0, 0.3341], ["Ga", "2h", 0.5, 0.5, 0.1679], ["Al", "1d", 0.5, 0.5, 0.5]], "relaxed_in": "r²SCAN", "before_relaxation": {"source": "a calculated one from the Alexandria database", "space_group": "P4/mmm", "cell": {"a": 2.945, "c": 8.498}, "sites": [["Ni", "1a", 0, 0, 0], ["Ni", "2g", 0, 0, 0.3352], ["Ga", "2h", 0.5, 0.5, 0.1683], ["Al", "1d", 0.5, 0.5, 0.5]]}}, "notes_on_the_results": {"notes": ["The NiGa in the mixture lies 41 meV per atom below a measured form, which is in space group Pm-3m (COD 1523760).", "Another structure of this formula, one from Alexandria in space group P-3m1, is level with the crystal, and has nearly the same volume.", "No lower state came from starting with parallel spins."]}, "run_times": {"relaxation_and_ground_state": ["The learned potential PET-OMat, first guess at the structure, which DFT may not use (6 atoms): 11 s on 4 vCPUs (AMD EPYC).", "r²SCAN single point, 5 runs (6 atoms): from 6 s (432 k-points, spin-polarised, light settings) to 10 s (1,152 k-points) on 4 vCPUs (AMD EPYC), summing to 39 s.", "r²SCAN relaxation (6 atoms, 486 k-points, 5 steps): 11 s on 4 vCPUs (AMD EPYC).", "r²SCAN single point with band energies (6 atoms, 588 k-points, bands at 288 k-points): 10 s on 4 vCPUs (AMD EPYC).", "Together these used 4.7 vCPU-minutes."]}}